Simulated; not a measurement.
{"formula": "Li2AgBrCl2", "space_group": "Cmc2_1", "property": "spin–orbit splittings at the band edges", "method": {"name": "r²SCAN with spin–orbit coupling", "program": "dft", "known_error": "In our tests on 11 semiconductors with no atom heavier than tellurium, r²SCAN's split-off energies were typically 5% under the measured ones (in Carrier and Wei, arXiv:cond-mat/0403409), while its gaps are usually too narrow, and its spin splittings have had only one test against measurement (Sakano et al., arXiv:1205.3005)."}, "notes": ["The bands, and so the gap, were made self-consistent with spin–orbit coupling, with no atom moved.", "Coordinates of k are in the reciprocal axes of the conventional cell.", "The remaining notes are on the crystal's structure and ground state.", "r²SCAN puts Cu's and Ag's filled d levels too high, so such a compound's gap is typically 1 to 2 eV too narrow, and can close."], "structure": {"cell": {"a": 12.43, "b": 7.02, "c": 6.453}, "sites": [["Li", "8b", 0.1776, 0.157, 0], ["Ag", "4a", 0, 0.3148, 0.4668], ["Br", "4a", 0, 0.3054, 0.8937], ["Cl", "8b", 0.1816, 0.1551, 0.3656]], "relaxed_in": "r²SCAN", "starting_structure": "a calculated one from the Alexandria database"}, "values": {"r²SCAN_gap_without_the_coupling_eV": 3.5, "r²SCAN_gap_with_the_coupling_eV": 3.47, "valence_top_at": "near k = (0.42, 0.35, 0.42)", "conduction_bottom_at": "Γ", "valence_spin_splitting_meV": 8, "conduction_spin_splitting_meV": 0, "conduction_spin_splitting_coefficient_α_eV_Å": "under 0.05"}, "ground_state": {"method": "r²SCAN", "program": "dft", "energy_above_hull_meV_per_atom": 35, "magnetic_order": "none"}, "notes_on_the_results": {"notes": ["Without the coupling, neither edge is a threefold level that lies clear of the other bands, so no split-off energy is given.", "Spins at the valence edge: the band's two branches lie 8.3 meV apart. The edge lies 0.161 Å⁻¹ from the zone-boundary point k = (0.5, 0.5, 0.5), where time reversal makes them meet, and 31 meV higher than the band there. That is more than the splitting, so the edge has been moved by something else, and no linear coefficient describes it.", "Spins at the conduction edge: the band's two branches lie within 1 meV of each other. Near Γ they have no splitting that is linear in k, or one with a coefficient under 0.05 eV Å. The fit gives about 0.021, which is too small to be resolved here."]}, "run_times": {"this_property": ["r²SCAN+SOC single point with band energies (12 atoms, 36 k-points, with a search for the band edges over many further k-points): 89 s on 16 vCPUs (Intel Xeon)."]}}